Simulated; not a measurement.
{"formula": "Sr6PdAg5", "space_group": "Cmmm", "property": "plasma frequency and Fermi velocity", "method": {"name": "r²SCAN", "program": "The DFT code and BoltzTraP2 26.3.1", "known_error": "In our tests on 28 metals, its plasma frequencies missed the measured ones by 13% in the median and were mostly too high, most of all in the magnets Fe and FeSn, at 1.7 and 2.6 times the measured."}, "notes": ["BoltzTraP2 interpolated the bands from 13617 irreducible k-points. The sums over the Fermi surface are at 300 K, without spin–orbit coupling. The plasma frequency is Drude's, unscreened. All electrons are taken to have one mean free path λ, which isn't calculated. Correlations that make electrons heavier are left out."], "values": {"plasma_frequency_eV": 5.0, "rms_fermi_velocity_1e5_m_per_s": 6.15, "resistivity_times_mean_free_path_1e-16_ohm_m2": 13.1, "lowest_plasma_frequency_eV": 4.92, "highest_plasma_frequency_eV": 5.12, "resistivity_times_mean_free_path_along_best_axis_1e-16_ohm_m2": 12.4, "resistivity_times_mean_free_path_along_worst_axis_1e-16_ohm_m2": 13.7}, "structure": {"cell": {"a": 5.448, "b": 16.34, "c": 7.764}, "sites": [["Sr", "4k", 0, 0, 0.242], ["Sr", "8n", 0, 0.3371, 0.2467], ["Pd", "2b", 0.5, 0, 0], ["Ag", "2c", 0.5, 0, 0.5], ["Ag", "4i", 0, 0.1704, 0], ["Ag", "4j", 0, 0.1675, 0.5]], "relaxed_in": "r²SCAN", "starting_structure": "a calculated one from the Alexandria database"}, "ground_state": {"method": "r²SCAN", "program": "dft", "energy_above_hull_meV_per_atom": 66, "magnetic_order": "none"}, "notes_on_the_results": {"notes": ["The plasma frequency is 5.12 eV along c, 4.98 along a and 4.92 along b, with a root mean square of 5.00. On their own k-mesh, these sums have 0.73 states per eV and atom at the Fermi level.", "The resistivity times λ is 12.4 × 10⁻¹⁶ Ω m² along c, 13.2 along a and 13.7 along b, with a harmonic mean of 13.1."]}, "run_times": {"this_property": ["r²SCAN single point with band energies, 33 runs (12 atoms, 144 k-points): from 10 s (bands at 45 k-points) to 1.8 min (bands at 834 k-points) on 16 vCPUs, summing to 21 min.", "BoltzTraP2, band interpolation and Boltzmann transport, 5 runs (12 atoms, 7 bands): from 6 s (116 irreducible k-points) to 23 s (1,785 irreducible k-points) on 4 vCPUs (Intel Xeon), summing to 52 s.", "BoltzTraP2, band interpolation and Boltzmann transport, 2 runs (12 atoms, 7 bands): 2.5 min (5,004 irreducible k-points) and 11 min (13,617 irreducible k-points) on 32 vCPUs.", "Together these used 13 vCPU-hours."]}}